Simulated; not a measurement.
{"formula": "Zr2Mn3Si", "space_group": "P6_3/mmc", "property": "electric field gradients and quadrupole couplings", "method": {"name": "r²SCAN", "program": "dft", "known_error": "In our tests on 74 crystals, none a known magnet or with a U, 83 quadrupole couplings lay typically 10% from the measured ones, but small ones can be far off, and in four salts with nearly degenerate d orbitals Fe's Mössbauer splittings were mostly 1.6 to 3 times too large."}, "notes": ["The gradients are for atoms at rest. Vzz is the tensor's principal value of largest size. A coupling is the size of eQVzz/h, for the isotope's tabulated quadrupole moment Q (Stone, IAEA, INDC(NDS)-0833, 2021).", "The remaining notes are on the crystal's structure and ground state.", "r²SCAN can give a metal moments that are too large, or that the real one lacks, and can choose the wrong order.", "r²SCAN's large moments on Mn made several metals' volumes over 5% too large in our tests."], "caution": "Some of these results are doubtful; see the notes after them.", "structure": {"cell": {"a": 5.235, "c": 8.217}, "sites": [["Zr", "4f", "1/3", "2/3", 0.055], ["Mn", "6h", 0.8309, 0.6618, 0.25], ["Si", "2a", 0, 0, 0]], "relaxed_in": "r²SCAN", "starting_structure": "a calculated one from the Open Quantum Materials Database"}, "values": {"sites": {"Zr": {"Vzz_1e21_V_per_m2": -4.01, "asymmetry": 0.35, "isotope": "91Zr", "quadrupole_coupling_size_MHz": 17.1, "highest_NQR_line_MHz": 5.0}, "Mn": {"Vzz_1e21_V_per_m2": -3.03, "asymmetry": 0.21, "Vzz_axis": "at right angles to c", "isotope": "55Mn", "quadrupole_coupling_size_MHz": 24.2, "highest_NQR_line_MHz": 7.19}, "Si": {"Vzz_1e21_V_per_m2": -1.58, "asymmetry": 0.08}}}, "ground_state": {"method": "r²SCAN", "program": "dft", "energy_above_hull_meV_per_atom": 68, "magnetic_order": "antiferromagnetic", "kind_of_order_is_decided_in_this_method": false}, "notes_on_the_results": {"notes": ["By Löwdin's projections, Mn's d orbitals hold 5.70 electrons, and dxy + dx²−y² − (dxz + dyz)/2 − dz² is −0.07, with z along the axis of Vzz. These counts move charge from anions to cations, so they compare only between sites with like neighbours, and to about 0.03 electron. A positive imbalance makes Vzz more positive, but uneven p orbitals, which aren't counted, often outweigh it.", "At Zr and Si, a coarser mesh of k-points may change the gradient by up to a quarter, or by 0.04 × 10²¹ V/m² where it is small.", "The gradients are those of the magnetic state, whose order, uneven filling of the orbitals or slight distortion can give a site a gradient or an asymmetry that the structure's symmetry forbids. Where it makes a site's atoms differ, the largest is given. Vzz runs from −3.03 to −2.75 at Mn. An NQR line leaves out the hyperfine field of that order, which would split it.", "The remaining notes are on the crystal's structure and ground state.", "The magnetic order is undecided, since the lowest states are too close to rank with confidence.", "In its magnetic order, a distortion strains the crystal by up to 0.5% and shifts atoms by up to 0.04 Å, which is averaged out in the structure that is given."]}, "run_times": {"this_property": ["r²SCAN single point with electric field gradients, 2 runs (24 atoms, spin-polarised): 61 s (224 k-points) and 81 s (504 k-points) on 16 vCPUs (AMD EPYC).", "r²SCAN single point (24 atoms, 300 k-points, spin-polarised): 1.9 min on 16 vCPUs (AMD EPYC).", "Together these used 68 vCPU-minutes."]}}